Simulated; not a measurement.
{"formula": "Zn2InPN4", "space_group": "Pmn2_1", "property": "Seebeck coefficient against doping and temperature", "of": {"carriers": "electrons"}, "method": {"name": "Boltzmann equation at a constant relaxation time, on HSE06's bands with spin–orbit coupling, as our own script fitted them to its levels and r²SCAN's", "program": "The DFT code and BoltzTraP2 26.3.1"}, "notes": ["BoltzTraP2 interpolated the bands from 199 k-points that symmetry leaves distinct, and misses further points near the edges by about 1 meV.", "Each mass is that of one parabolic band with as many electrons and the same conductivity or Seebeck coefficient.", "The values without an axis are for grains of all orientations side by side.", "While one sign of carrier conducts, the coefficient depends on how the relaxation time changes with energy, and not on its length. The second set of values has scattering in proportion to the density of states, which in doped crystals missed measurements by more, nearly always falling short, and sometimes had the wrong sign.", "The highest power factor is sought among the dopings of 10¹⁷ to 10²¹ per cm³ that give the coefficient the carriers' own sign, and leave the Fermi level within 0.5 eV of the gap.", "Doping only moves the Fermi level in the static crystal's bands, which is crude at 10²¹ per cm³. Phonon drag and polarons are left out, and whether the crystal can be so doped or so heated isn't calculated.", "The remaining notes are on the crystal's structure and ground state.", "The gap in r²SCAN is typically 20 to 30% too narrow, by our tests."], "caution": "Some of these results are doubtful; see the notes after them.", "structure": {"cell": {"a": 6.389, "b": 5.513, "c": 5.226}, "sites": [["Zn", "4b", 0.2477, 0.1694, 0], ["In", "2a", 0, 0.3476, 0.4986], ["P", "2a", 0, 0.6806, 0.0015], ["N", "2a", 0, 0.3912, 0.9101], ["N", "2a", 0, 0.6958, 0.3169], ["N", "4b", 0.2095, 0.8222, 0.8866]], "relaxed_in": "r²SCAN", "starting_structure": "a calculated one from the Alexandria database"}, "values": {"net_doping_per_cm3": [1e+18, 1e+19, 1e+20, 1e+21], "seebeck_coefficient_microvolt_per_K": {"300 K": [-334, -152, -42, null], "600 K": [-424, -232, -81, null], "900 K": [-479, -284, -116, null]}, "seebeck_coefficient_with_scattering_by_density_of_states_microvolt_per_K": {"300 K": [-284, -113, -22, null], "600 K": [-373, -185, -46, null], "900 K": [-425, -232, -71, null]}, "seebeck_coefficient_by_axis_microvolt_per_K": {"a": {"300 K": [-335, -153, -43, null], "600 K": [-426, -234, -83, null], "900 K": [-481, -286, -118, null]}, "b": {"300 K": [-333, -152, -41, null], "600 K": [-423, -231, -80, null], "900 K": [-477, -282, -114, null]}, "c": {"300 K": [-334, -152, -41, null], "600 K": [-423, -231, -80, null], "900 K": [-477, -282, -114, null]}}, "conductivity_over_relaxation_time_1e18_per_ohm_m_s": {"300 K": [0.096, 0.94, 8.4, null], "600 K": [0.092, 0.91, 8.2, null], "900 K": [0.088, 0.87, 8.0, null]}, "conductivity_over_relaxation_time_by_axis_1e18_per_ohm_m_s": {"a": {"300 K": [0.11, 1.1, 9.8, null], "600 K": [0.1, 1.0, 9.6, null], "900 K": [0.1, 1.0, 9.4, null]}, "b": {"300 K": [0.084, 0.82, 7.2, null], "600 K": [0.08, 0.79, 7.1, null], "900 K": [0.076, 0.75, 6.8, null]}, "c": {"300 K": [0.095, 0.93, 8.2, null], "600 K": [0.09, 0.89, 8.0, null], "900 K": [0.086, 0.85, 7.8, null]}}, "fermi_level_above_the_conduction_band_bottom_eV": {"300 K": [-0.03, 0.05, 0.25, null], "600 K": [-0.12, 0.01, 0.24, null], "900 K": [-0.24, -0.05, 0.22, null]}, "conductivity_mass_in_electron_masses": {"300 K": [0.29, 0.3, 0.34, null], "600 K": [0.31, 0.31, 0.34, null], "900 K": [0.32, 0.32, 0.35, null]}, "seebeck_mass_in_electron_masses": {"300 K": [0.29, 0.29, 0.3, null], "600 K": [0.29, 0.29, 0.3, null], "900 K": [0.3, 0.3, 0.31, null]}, "highest_power_factor_over_relaxation_time_1e10_W_per_m_K2_s": {"300 K": 2.2, "600 K": 6.0, "900 K": 11}, "doping_at_that_power_factor_per_cm3": {"300 K": 1e+19, "600 K": 4e+19, "900 K": 7e+19}, "seebeck_coefficient_at_that_power_factor_microvolt_per_K": {"300 K": -134, "600 K": -134, "900 K": -137}, "gap_of_these_bands_eV": 2.82}, "ground_state": {"method": "r²SCAN", "program": "dft", "energy_above_hull_meV_per_atom": 0, "magnetic_order": "none"}, "notes_on_the_results": {"notes": ["The bands are r²SCAN's, corrected by a fit to HSE06's own levels at 40 k-points. Near the edges the fit misses a point that is left out of it by about 1 meV, on average.", "The bands have a gap of 2.82 eV, against a gap of 1.85 eV in r²SCAN with spin–orbit coupling.", "Within 0.3 eV of their bottom, the conduction bands have minima at Γ (one valley).", "A null Seebeck coefficient at one doping is where the Fermi level would lie over 0.5 eV beyond the gap, which wasn't calculated."], "on_the_method": {"known_error": "In our only tests with gaps over 1 eV in r²SCAN, on three oxides and TiCoSb, whose gaps reach 2.2 eV, it fell short of all 14 measured coefficients, typically by a third."}}, "run_times": {"this_property": ["r²SCAN+SOC single point with band energies, 5 runs (16 atoms, 48 k-points): from 17 s (bands at 11 k-points) to 47 s (bands at 101 k-points) on 16 vCPUs (AMD EPYC), summing to 2.5 min.", "Gaussian-process model of a hybrid's correction to the bands, 3 runs: 1 to 2 s each on 4 vCPUs (AMD EPYC), summing to 5 s.", "HSE06+SOC single point with band energies, 2 runs (16 atoms, 24 k-points, light settings): 3.6 min (bands at 12 k-points) and 4.8 min (bands at 18 k-points) on 16 vCPUs (AMD EPYC).", "BoltzTraP2, band interpolation and Boltzmann transport (16 atoms, 14 bands, 199 irreducible k-points): 6 s on 4 vCPUs (AMD EPYC).", "BoltzTraP2, band interpolation and search for valleys (16 atoms, 14 bands, 199 irreducible k-points): 2 s on 4 vCPUs (AMD EPYC).", "Together these used 2.9 vCPU-hours."]}}